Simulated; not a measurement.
{"property": "hyperfine couplings of a paramagnetic defect, as ESR and ENDOR would see them", "host": "polar orthorhombic HfO₂", "formula": "HfO2", "defect": "Mg on a site of Hf next to Ta on a site of Hf", "symbol": "Mg_Hf–Ta_Hf", "charge": 0, "spin_S": "1/2", "method": "Every coupling is calculated by DFT, and not measured, in the plane-wave PAW program VASP 6.6.1 (a patched build), with the tensors as in Szász, Hornos, Marsman and Gali (Phys. Rev. B 88, 075202). Each is under its method's name: the screened hybrid HSE06; DD-PBE0, an unscreened hybrid with a share of 1/ε∞ = 0.212 of exact exchange (with ε∞ from r²SCAN in our DFT code); the meta-GGA r²SCAN; or the GGA PBEsol. With less exact exchange a trapped carrier tends to spread further. The cell has 144 sites, on r²SCAN's lattice from our DFT code, with the Γ point alone, a cutoff of 405 eV and the PAW files Hf_sv, Mg_pv, O and Ta_sv_GW. The starting structure and the spin came from an earlier search over sites, shapes and spins, in r²SCAN and HSE06 in our DFT code. HSE06 relaxed it at that spin, aiming at forces under 0.05 eV/Å. Each method was then made self-consistent at that one structure and spin, from HSE06's orbitals. The contact term includes VASP's perturbative term for the core's polarisation at O, which VASP finds with a GGA's potential in every method. It leaves out the frozen core's polarisation at Hf, Mg and Ta. No quadrupole coupling is given for Ta and Hf, as the field gradient there depends too much on the PAW file or on spin–orbit coupling. The calculation is scalar-relativistic, with no spin–orbit coupling, and so has no g shift and no orbital term. It has no vibrations either. Nuclear spins, moments and abundances are from EasySpin's table, after Stone (IAEA INDC(NDS)-0658 and 0650).", "lab_check": "For nuclei other than transition-metal guests' own, the method passed its check against 73 measured couplings of 45 centres: HSE06's median error in a coupling's size was 7%, with 65 within 30%. DD-PBE0's was 7%, r²SCAN's 10% and PBEsol's 19%. HSE06's median error in 16 measured quadrupole couplings' sizes was 8%, and 58 of 71 centres had the point group of their source's model. Signs weren't checked, and many of the measured values were read from abstracts or from others' tables. Another 8 measured centres have no finished calculation.", "known_error": "In tests in HSE06 on a few centres, the largest coupling of the atom with the most spin changed by up to 7% in a cell twice as large (5 centres, in SiC, AlN, Si₃N₄ and HfO₂), by up to 3% with a higher cutoff and finer grids (9 centres), and by under 1% when relaxed further (10). In the first two of those tests, weaker couplings changed by up to 11% and 6%. All of those were at the Γ point. For five more centres in smaller cells of InGaZnO₄, In₂O₃ and ZnO, three of them at a mean-value point, the higher cutoff and finer grids changed none by over 4%. In narrower gaps the spin reaches further, and the errors are larger: for Se⁺ in Si, in PBEsol, 512 sites on a mesh changed the nearest Si's coupling by about 20%, and a weaker one by over a factor of two. Each PAW file was tested on a few small radicals or free ions, against all-electron X2C in PySCF in the same functional, with the coupling's operator by our own code. Each isotope below has VASP's error in a for the worst test with s-like spin, and for the worst with pure p or d spin, whose a comes from polarisation alone, where there was such a test. Those errors are percentages of the all-electron HSE06 value, and a positive one lies on the side away from zero. With p or d spin, much of r²SCAN's and PBEsol's difference from HSE06 in a is this error in the core's treatment, so b and the atoms' spins compare the functionals more fairly. The field gradients weren't tested in that way. Quadrupole couplings of B, Zn, Ga, Ge and In may be somewhat off. Searching 61 defects again, with three times the random moves, found a lower state at 7 of their 183 stable charges (4%).", "definitions": "Couplings are for H = S·A·I, with the state's whole spin S, and include the sign of the isotope's magnetic moment. The isotropic part a is the contact term. The axial part b is half of the dipolar principal value of largest size, so an axial tensor has a + 2b along its axis and a − b across it. At g = 2, 28.0 MHz splits a line by 1 mT. Vzz is the electric field gradient's principal value of largest size, and η is |Vxx − Vyy|/|Vzz|. In the methods other than HSE06, b and Vzz are from the principal values whose axes lie nearest to HSE06's. An atom's spin is the net spin, in electrons, of all the space that is nearer to it than to any other atom, so a vacancy's is shared among its neighbours. The parts by angular momentum are those within its PAW sphere, which misses much of a diffuse orbital and can take in some of a neighbour's. Places are in Å from the defect's middle. They and the axes are in the Cartesian frame of the primitive cell below. A small v is a vacancy.", "notes": ["In the search this charge was never the lowest, at any Fermi level in the gap, so it would be seen only out of equilibrium, as after light or irradiation.", "No a is given in r²SCAN for Ta. In the other methods it may be well off too, through the PAW file. ", "In the search for starts this host's cell held electrons even around isovalent Zr, so a weakly held electron may be partly the host's own."], "structure_in_HSE06": {"in_words": "One Mg lies on a 7-fold site of Hf, with 7 O at 2.10 to 2.44 Å. One Ta lies on a 7-fold site of Hf, with 7 O at 1.86 to 2.22 Å. Those two atoms are 3.72 Å apart.", "atoms_as_element_x_y_z_spin": ["Mg 0.21 -1.38 -1.23 0.00", "Ta -0.21 1.38 1.23 0.00", "O 0.66 -0.17 0.66 0.01", "O 1.12 2.35 2.45 0.00", "O -0.70 0.44 2.98 0.00", "O -1.92 0.46 0.57 0.00", "O -1.18 2.69 -0.03 0.00", "O -1.28 -2.26 -0.05 0.00", "O -0.76 0.30 -2.04 0.85", "O 1.39 -2.62 0.00 0.00", "O 1.85 -0.26 -2.05 0.04", "O 1.24 -2.73 -2.60 0.00", "O -1.45 2.74 2.46 0.00", "O 1.34 2.34 -0.03 0.00", "O -1.51 -2.35 -2.65 0.01"]}, "spin_on_all_atoms_by_element": {"HSE06": {"Hf": -0.03, "Mg": -0.01, "O": 1.03, "Ta": 0.0}, "DD-PBE0": {"Hf": -0.03, "Mg": 0.0, "O": 1.03, "Ta": 0.0}, "r²SCAN": {"Hf": -0.03, "Mg": -0.01, "O": 1.03, "Ta": 0.0}, "PBEsol": {"Hf": -0.02, "Mg": 0.0, "O": 1.03, "Ta": 0.0}}, "isotopes": {"²⁵Mg": {"I": "5/2", "γ/2π_MHz/T": -2.608, "Q_barn": 0.199, "natural_abundance_percent": 10.0, "tests_on_radicals": {"with s-like spin": {"all_electron_a_in_HSE06_MHz": -177, "VASP's_error_percent": {"HSE06": 0, "r²SCAN": -6, "PBEsol": 0}}, "VASP's_error_in_b_in_HSE06_percent": 1}}, "¹⁸¹Ta": {"I": "7/2", "γ/2π_MHz/T": 5.163, "Q_barn": 3.17, "natural_abundance_percent": 99.988, "tests_on_radicals": {"with pure d spin": {"all_electron_a_in_HSE06_MHz": -978, "VASP's_error_percent": {"HSE06": 28, "r²SCAN": 41, "PBEsol": 19}}}}, "¹⁷O": {"I": "5/2", "γ/2π_MHz/T": -5.774, "Q_barn": -0.0256, "natural_abundance_percent": 0.038, "tests_on_radicals": {"with s-like spin": {"all_electron_a_in_HSE06_MHz": -275, "VASP's_error_percent": {"HSE06": 3, "r²SCAN": 15, "PBEsol": 6}}, "with pure p spin": {"all_electron_a_in_HSE06_MHz": -58.8, "VASP's_error_percent": {"HSE06": 5, "r²SCAN": 69, "PBEsol": 19}}, "VASP's_error_in_b_in_HSE06_percent": 2}}, "¹⁷⁷Hf": {"I": "7/2", "γ/2π_MHz/T": 1.728, "Q_barn": 3.37, "natural_abundance_percent": 18.6, "tests_on_radicals": {"with pure d spin": "none", "with s-like spin": {"all_electron_a_in_HSE06_MHz": 511, "VASP's_error_percent": {"HSE06": 10, "r²SCAN": 10, "PBEsol": 12}}, "VASP's_error_in_b_in_HSE06_percent": -7}}}, "about_the_shells": "No symmetry was imposed on the runs. The approximate point group has those of the crystal's operations that keep the nearby atoms within 0.07 Å (0.2 Å in a flexible network, if its bonds match), and the main spins and their couplings within 15%, in HSE06 or on a mesh if one was run. Spins and tensors are averaged over it, since the supercell and its k-point often have less symmetry than the defect. Where they split like nuclei by more than that, the group found is too low. A shell is the nuclei of one element that lie about as far from the defect's middle and whose principal values match within about 5% of the largest, by symmetry or by chance. Its values are their mean, and its place, neighbours and axis are those of one of them. Only the defect's own atoms, those with the most spin and the most strongly coupled are given, and none that lies nearly as close to the defect's image in the next cell. The values are for one frozen structure, whose spin can be gathered on fewer atoms than ESR finds. A real centre that hops or tunnels between like distortions shows their average, and one on another of the host's sites may differ.", "approximate_point_group": "C1", "shells": [{"nucleus": "²⁵Mg", "count": 1, "role": "the defect's own", "place_Å": "0.21 -1.38 -1.23", "from_the_nearest_atom_with_the_most_spin_Å": 2.1, "neighbours": "7 O at 2.10 to 2.44 Å", "spin_on_each_atom": {"HSE06": -0.005, "DD-PBE0": -0.004, "r²SCAN": -0.005, "PBEsol": -0.004}, "spin_in_its_sphere_in_HSE06": {"s": -0.001, "p": -0.001}, "isotropic_a_MHz": {"HSE06": 2.75, "DD-PBE0": 2.71, "r²SCAN": 2.72, "PBEsol": 2.63}, "axial_b_MHz": {"HSE06": -0.25, "DD-PBE0": -0.24, "r²SCAN": -0.18, "PBEsol": -0.17}, "principal_values_in_HSE06_MHz": [3.01, 2.99, 2.26], "axis_of_b_in_HSE06": "-0.43 0.82 -0.37", "quadrupole_coupling_eQVzz/h_MHz": {"HSE06": 8.46, "DD-PBE0": 8.44, "r²SCAN": 8.64, "PBEsol": 8.37}, "η_in_HSE06": 0.35}, {"nucleus": "¹⁸¹Ta", "count": 1, "role": "the defect's own", "place_Å": "-0.21 1.38 1.23", "from_the_nearest_atom_with_the_most_spin_Å": 3.49, "neighbours": "7 O at 1.86 to 2.22 Å", "spin_on_each_atom": {"HSE06": -0.001, "DD-PBE0": -0.001, "r²SCAN": -0.001, "PBEsol": -0.001}, "spin_in_its_sphere_in_HSE06": {"d": -0.001}, "isotropic_a_MHz": {"HSE06": -0.73, "DD-PBE0": -0.59, "PBEsol": -1.41}, "axial_b_MHz": {"HSE06": 0.1, "DD-PBE0": 0.11, "r²SCAN": 0.1, "PBEsol": 0.11}, "principal_values_in_HSE06_MHz": [-0.89, -0.77, -0.52], "axis_of_b_in_HSE06": "0.37 0.49 0.79"}, {"nucleus": "¹⁷O", "count": 1, "role": "the one with the most spin in HSE06", "place_Å": "-0.76 0.30 -2.04", "neighbours": "1 Mg at 2.10 Å and 2 Hf at 2.24 Å", "spin_on_each_atom": {"HSE06": 0.85, "DD-PBE0": 0.831, "r²SCAN": 0.769, "PBEsol": 0.617}, "spin_in_its_sphere_in_HSE06": {"s": 0.012, "p": 0.68}, "isotropic_a_MHz": {"HSE06": -47.9, "DD-PBE0": -44.7, "r²SCAN": -93.8, "PBEsol": -25.5}, "core's_part_of_a_in_HSE06_MHz": 108, "axial_b_MHz": {"HSE06": -126, "DD-PBE0": -124, "r²SCAN": -116, "PBEsol": -91.1}, "principal_values_in_HSE06_MHz": [-301, 79.1, 77.7], "axis_of_b_in_HSE06": "0.75 0.53 0.38", "quadrupole_coupling_eQVzz/h_MHz": {"HSE06": -14.4, "DD-PBE0": -14.1, "r²SCAN": -12.9, "PBEsol": -9.56}, "η_in_HSE06": 0.07}, {"nucleus": "¹⁷O", "count": 1, "place_Å": "-3.27 -0.28 -2.03", "from_the_nearest_atom_with_the_most_spin_Å": 2.58, "neighbours": "3 Hf at 2.01 to 2.22 Å", "spin_on_each_atom": {"HSE06": 0.067, "DD-PBE0": 0.073, "r²SCAN": 0.087, "PBEsol": 0.108}, "spin_in_its_sphere_in_HSE06": {"s": 0.002, "p": 0.061}, "isotropic_a_MHz": {"HSE06": -13.0, "DD-PBE0": -12.4, "r²SCAN": -16.8, "PBEsol": -8.98}, "core's_part_of_a_in_HSE06_MHz": 9.96, "axial_b_MHz": {"HSE06": -11.9, "DD-PBE0": -12.8, "r²SCAN": -14.9, "PBEsol": -17.2}, "principal_values_in_HSE06_MHz": [-36.9, -1.17, -0.94], "axis_of_b_in_HSE06": "1.00 -0.03 -0.01", "quadrupole_coupling_eQVzz/h_MHz": {"HSE06": 1.91, "DD-PBE0": 1.89, "r²SCAN": 1.82, "PBEsol": 1.76}, "η_in_HSE06": 0.57}, {"nucleus": "¹⁷O", "count": 1, "place_Å": "1.85 -0.26 -2.05", "from_the_nearest_atom_with_the_most_spin_Å": 2.66, "neighbours": "2 Hf at 1.99 to 2.08 Å and 1 Mg at 2.14 Å", "spin_on_each_atom": {"HSE06": 0.035, "DD-PBE0": 0.04, "r²SCAN": 0.06, "PBEsol": 0.094}, "spin_in_its_sphere_in_HSE06": {"s": 0.001, "p": 0.032}, "isotropic_a_MHz": {"HSE06": -6.42, "DD-PBE0": -6.34, "r²SCAN": -10.1, "PBEsol": -5.5}, "core's_part_of_a_in_HSE06_MHz": 5.18, "axial_b_MHz": {"HSE06": -6.44, "DD-PBE0": -7.2, "r²SCAN": -10.2, "PBEsol": -14.6}, "principal_values_in_HSE06_MHz": [-19.3, 0.12, -0.08], "axis_of_b_in_HSE06": "0.93 -0.37 0.02", "quadrupole_coupling_eQVzz/h_MHz": {"HSE06": -1.16, "DD-PBE0": -1.1, "r²SCAN": -0.95, "PBEsol": -0.31}, "η_in_HSE06": 0.52}, {"nucleus": "¹⁷⁷Hf", "count": 1, "place_Å": "-2.53 1.43 -1.28", "from_the_nearest_atom_with_the_most_spin_Å": 2.24, "neighbours": "7 O at 2.01 to 2.24 Å", "spin_on_each_atom": {"HSE06": -0.012, "DD-PBE0": -0.012, "r²SCAN": -0.012, "PBEsol": -0.01}, "spin_in_its_sphere_in_HSE06": {"p": -0.001, "d": -0.011}, "isotropic_a_MHz": {"HSE06": -15.7, "DD-PBE0": -15.3, "r²SCAN": -15.8, "PBEsol": -13.0}, "axial_b_MHz": {"HSE06": -0.73, "DD-PBE0": -0.69, "r²SCAN": -0.63, "PBEsol": -0.4}, "principal_values_in_HSE06_MHz": [-17.1, -15.4, -14.5], "axis_of_b_in_HSE06": "0.77 -0.60 -0.22"}, {"nucleus": "¹⁷⁷Hf", "count": 1, "place_Å": "-0.19 1.42 -3.90", "from_the_nearest_atom_with_the_most_spin_Å": 2.24, "neighbours": "7 O at 2.02 to 2.26 Å", "spin_on_each_atom": {"HSE06": -0.01, "DD-PBE0": -0.01, "r²SCAN": -0.01, "PBEsol": -0.008}, "spin_in_its_sphere_in_HSE06": {"p": -0.001, "d": -0.01}, "isotropic_a_MHz": {"HSE06": -15.8, "DD-PBE0": -15.2, "r²SCAN": -15.4, "PBEsol": -12.2}, "axial_b_MHz": {"HSE06": 0.33, "DD-PBE0": 0.3, "r²SCAN": 0.27, "PBEsol": 0.02}, "principal_values_in_HSE06_MHz": [-16.3, -15.9, -15.1], "axis_of_b_in_HSE06": "-0.44 0.80 0.41"}, {"nucleus": "¹⁷O", "count": 1, "place_Å": "-1.94 0.40 -4.53", "from_the_nearest_atom_with_the_most_spin_Å": 2.76, "neighbours": "3 Hf at 2.05 to 2.15 Å", "spin_on_each_atom": {"HSE06": 0.022, "DD-PBE0": 0.024, "r²SCAN": 0.026, "PBEsol": 0.029}, "spin_in_its_sphere_in_HSE06": {"s": 0.001, "p": 0.021}, "isotropic_a_MHz": {"HSE06": -5.36, "DD-PBE0": -5.11, "r²SCAN": -6.03, "PBEsol": -3.81}, "core's_part_of_a_in_HSE06_MHz": 3.4, "axial_b_MHz": {"HSE06": -4.36, "DD-PBE0": -4.52, "r²SCAN": -4.85, "PBEsol": -4.84}, "principal_values_in_HSE06_MHz": [-14.1, -1.04, -0.94], "axis_of_b_in_HSE06": "0.37 0.01 0.93", "quadrupole_coupling_eQVzz/h_MHz": {"HSE06": 2.35, "DD-PBE0": 2.31, "r²SCAN": 2.2, "PBEsol": 2.03}, "η_in_HSE06": 0.67}], "agreement_between_methods": {"about": "Each is against HSE06. The overlap is 1 − Σ|s − s′|/Σ(|s| + |s′|) over all atoms, and is 1 where their spins are the same. The counts and the mean are over the shells above that have a principal value of 5 MHz or more in HSE06, and the mean is of the changes' sizes, in the principal value whose axis lies nearest to that of HSE06's largest. DD-PBE0 has nearly HSE06's share of exact exchange in this host, so their agreement is little test.", "DD-PBE0": {"overlap_of_the_atoms'_spins": 0.98, "shells_with_the_same_sign_of_a": "6 of 6", "same_strongest_shell": true, "mean_change_in_the_largest_principal_value_percent": 3}, "r²SCAN": {"overlap_of_the_atoms'_spins": 0.92, "shells_with_the_same_sign_of_a": "6 of 6", "same_strongest_shell": true, "mean_change_in_the_largest_principal_value_percent": 18}, "PBEsol": {"overlap_of_the_atoms'_spins": 0.78, "shells_with_the_same_sign_of_a": "6 of 6", "same_strongest_shell": true, "mean_change_in_the_largest_principal_value_percent": 30}}, "host_crystal": {"space_group": "Pca2_1", "primitive_cell_Å": ["0.0000 5.0301 0.0000", "0.0000 0.0000 5.0588", "5.2461 0.0000 0.0000"], "supercell_matrix": [[-2, 1, -1], [1, -2, -1], [-1, -2, 1]], "nearest_image_Å": 12.4}, "run_times": ["a rough start in PBEsol or PBEsol+U, an HSE06 relaxation, and the couplings in HSE06 and then in the three other methods, in VASP (144 atoms): 7,228 s on 16 vCPUs (AMD EPYC)."]}